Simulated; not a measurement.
{"formula": "TaV2O6", "space_group": "P4_2/mnm", "property": "relaxed structure and formation energy", "method": {"name": "r²SCAN", "program": "dft", "known_error": "On oxides and halides in our tests, it missed measured formation enthalpies by 0.07 eV per atom and volumes by 1% on average. Its competing phases and elements may have used any of our builds. Put on one zero, their energies agreed within 0.13 meV per atom in nine of ten, but about one magnetic run in fifty ended in another state."}, "notes": ["A learned potential took the relaxation's first steps, and DFT finished it. No distortion of lower symmetry was looked for, except any that an order of spins or orbitals brings, so the crystal may be unstable against one.", "The values with spin–orbit coupling rest on a further run, with no atom moved and the spins started along c. All the others leave it out.", "The hull is built from a list of measured and predicted phases of these elements, in the same method. Most of those were relaxed by a learned potential and then loosely by DFT, which in a few left the potential's cell as it was.", "In our tests the cohesive energies of 22 transition metals missed by 0.4 eV per atom on average, and a compound carries its elements' errors in proportion.", "The states at the Fermi level are averaged over about 0.1 eV.", "A label such as O1 counts that element's sites, in the structure's order.", "The formation energy is relative to bcc Ta, bcc V and O₂ molecules.", "Our list of phases has no other structure of this formula, so none was compared.", "Without a U, r²SCAN can turn an insulating oxide or halide with moments into a metal.", "r²SCAN can give a metal moments that are too large, or that the real one lacks, and can choose the wrong order."], "structure": {"cell": {"a": 4.591, "c": 8.991}, "sites": [["Ta", "2a", 0, 0, 0], ["V", "4e", 0, 0, 0.333], ["O", "4f", 0.3055, 0.3055, 0], ["O", "8j", 0.298, 0.298, 0.3335]], "relaxed_in": "r²SCAN", "before_relaxation": {"source": "a calculated one from the Alexandria database", "space_group": "P4_2/mnm", "cell": {"a": 4.656, "c": 9.19}, "sites": [["Ta", "2a", 0, 0, 0], ["V", "4e", 0, 0, 0.3338], ["O", "4f", 0.3043, 0.3043, 0], ["O", "8j", 0.2999, 0.2999, 0.3356]]}}, "values": {"formation_energy_eV_per_atom": -2.835, "energy_above_hull_meV_per_atom": 8, "cohesive_energy_eV_per_atom": 6.65, "band_gap_eV": 0.0, "states_at_fermi_level_per_eV_per_atom": 0.33, "unenhanced_sommerfeld_coefficient_mJ_per_K2_per_mol_of_atoms": 0.78, "density_g_per_cm3": 6.64, "volume_Å3_per_atom": 10.53, "magnetic_order": "ferromagnetic", "kind_of_order_is_decided_in_this_method": true, "net_moment_μB_per_formula_unit": 3.0, "formation_energy_with_spin_orbit_eV_per_atom": -2.833, "band_gap_with_spin_orbit_eV": 0.0, "states_at_fermi_level_with_spin_orbit_per_eV_per_atom": 0.33, "dimensions_of_bonding": 3, "is_polar": false, "nearest_neighbours_Å": {"V–O": 1.94, "Ta–O": 1.98}, "neighbours": {"Ta": "6 O (2 at 1.98 and 4 at 1.99 Å) [TaO₆ octahedron, angles 82 to 98°]", "V": "6 O (2 at 1.94, 2 at 1.96 and 2 at 1.99 Å) [VO₆ octahedron, angles 80 to 99°]", "O1": "2 V at 1.96 Å and 1 Ta at 1.98 Å", "O2": "2 V at 1.94 and 1.99 Å and 1 Ta at 1.99 Å"}, "shortest_distances_of_other_pairs_Å": {"Ta–V": 2.99, "V–V": 3.0}, "lowest_mixture_of_other_formulas": [{"formula": "V5O9", "space_group": "P-1", "share_of_atoms": 0.458, "formation_energy_eV_per_atom": -2.67}, {"formula": "TaVO4", "space_group": "I4_1md", "share_of_atoms": 0.314, "formation_energy_eV_per_atom": -2.943, "structure_is_from": "the Materials Project"}, {"formula": "Ta9VO25", "space_group": "I-4", "share_of_atoms": 0.229, "formation_energy_eV_per_atom": -3.051, "structure_is_from": "the Materials Project"}], "energy_above_that_mixture_meV_per_atom": 8}, "notes_on_the_results": {"notes": ["Through its 6 O, Ta shares edges with 2 V, and corners with 8 V. Through its 6 O, V shares edges with 1 Ta and 1 V, and corners with 4 Ta and 4 V (V–O–V 131°).", "The relaxed crystal is itself among the listed phases, one from Alexandria."]}, "run_times": {"relaxation_and_ground_state": ["The learned potential PET-OMat, first guess at the structure, which DFT may not use (18 atoms): 14 s on 4 vCPUs (Intel Xeon).", "r²SCAN single point, 7 runs (18 atoms): from 7 s (150 k-points, light settings) to 21 s (150 k-points, spin-polarised, light settings) on 4 vCPUs (AMD EPYC), summing to 1.9 min.", "r²SCAN single point, 20 runs (spin-polarised): from 8 s (18 atoms, 150 k-points, light settings) to 96 s (36 atoms, 256 k-points) on 16 vCPUs, summing to 12 min.", "r²SCAN relaxation, 8 runs (spin-polarised): from 13 s (18 atoms, 192 k-points, 5 steps) to 98 s (36 atoms, 108 k-points, 8 steps) on 16 vCPUs (AMD EPYC), summing to 8.9 min.", "r²SCAN single point with band energies, 2 runs (18 atoms, 512 k-points, spin-polarised): 21 s (bands at 121 k-points) and 23 s (bands at 14 k-points) on 16 vCPUs (AMD EPYC).", "r²SCAN single point with density of states (18 atoms, 128 k-points, 1,024-point k-mesh for the density of states, spin-polarised): 17 s on 16 vCPUs (AMD EPYC).", "r²SCAN+SOC single point with density of states (18 atoms, 128 k-points, 1,024-point k-mesh for the density of states): 37 s on 16 vCPUs (AMD EPYC).", "Together these used 6.1 vCPU-hours."]}}